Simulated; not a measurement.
{"formula": "FeGe2", "space_group": "I4/mcm", "property": "relaxed structure and ground state", "method": {"name": "optB88-vdW", "program": "VASP 6.6.1", "in_general": "The crystal is relaxed with density functional theory in VASP, a plane-wave PAW code, using optB88-vdW, a nonlocal van der Waals functional, with spin. DFT starts from a learned potential's guess (PET-MAD or PET-OMat) where that lies near the starting structure, and from the starting structure too where the guess goes far. A few collinear magnetic orders are tried wherever a moment survives, and the relaxation keeps the starting symmetry unless such an order lowers it. All this is at 0 K, for perfectly ordered crystals, without zero-point energy, spin–orbit coupling or a Hubbard U. VASP gives the energies, forces and stresses, and our own optimiser moves the atoms and the cell, with the stress corrected for the finite cutoff.", "caveats": ["This functional's exchange is a GGA's, which makes a magnetic insulator's gap far too narrow, or closes it. In our test rev-vdW-DF2 gave NiCl₂ 1.0 eV, where HSE06 gave 4.2."]}, "notes": ["This functional's exchange is a GGA's, which makes a magnetic insulator's gap far too narrow, or closes it. In our test rev-vdW-DF2 gave NiCl₂ 1.0 eV, where HSE06 gave 4.2."], "values": {"volume_Å3_per_atom": 14.43, "density_g_per_cm3": 7.71, "formation_energy_eV_per_atom": -0.017, "band_gap_eV": 0.0, "magnetic_order": "antiferromagnetic", "net_spin_moment_μB_per_formula_unit": 0.0, "largest_atomic_spin_moment_μB": 1.41}, "structure": {"cell": {"a": 5.912, "c": 4.955}, "sites": [["Fe", "4a", 0, 0, 0.25], ["Ge", "8h", 0.1563, 0.6563, 0]], "relaxed_in": "optB88-vdW", "starting_structure": "a calculated one from the Materials Project", "before_relaxation": {"space_group": "I4/mcm", "cell": {"a": 5.919, "c": 4.903}, "sites": [["Fe", "4a", 0, 0, 0.25], ["Ge", "8h", 0.1549, 0.6549, 0]]}}, "notes_on_the_results": {"notes": ["Relaxed FeGe₂: space group I4/mcm, 6 atoms in the primitive cell, 14.43 Å³ per atom, 7.71 g/cm³", "Neighbours: Fe has 2 Fe at 2.48 Å and 8 Ge at 2.55 Å. Ge has 4 Fe at 2.55 Å and 3 Ge (1 at 2.61 and 2 at 2.93 Å).", "Formation energy: −0.017 eV per atom, from ferromagnetic bcc Fe (space group Im-3m) and Ge (space group Fd-3m).", "Magnetism: antiferromagnetic, with no net moment. Spins are parallel out to 2.48 Å, and opposed in half of the Fe–Fe pairs at 4.18 Å and in half at 4.86 Å. The spins form alternating (110) layers, 4.2 Å apart. The moments within atomic spheres, whose radii are about 0.4 of each atom's shortest bond and so grow with it, are Fe ±1.41; Ge ±0.04 and 0.00 μB.", "This is the lowest state found from 17 collinear starts. On the structure relaxed from parallel spins, rougher runs with fewer k-points give the states these energies in meV per Fe, by the share of Fe–Fe pairs that are opposed: this order (none at 2.49 Å, half at 4.17 Å and all at 5.90 Å), −24; none at 2.49 Å, all at 4.17 Å and none at 5.90 Å, −22; none at 2.49 Å, 3/4 at 4.17 Å and half at 5.90 Å, −20; none at 2.49 Å, half at 4.17 Å and half at 5.90 Å, −14.3; parallel, 0; all at 2.49 Å, all at 4.17 Å and none at 5.90 Å (1.1 μB on Fe), +128. With each relaxed and with the full k-points, this state lies 21 meV per Fe below parallel spins. The list leaves out further states, from +45 up.", "Band gap (optB88-vdW): none, so it is a metal. The density of states at the Fermi level, averaged over about 0.1 eV, is 0.33 per eV per atom."]}, "run_times": {"this_calculation": ["VASP, optB88-vdW single point, 16 runs: from 27 s (6 atoms, 45 k-points, spin-polarised, light settings) to 5.4 min (12 atoms, 128 k-points, spin-polarised, light settings) on 16 vCPUs, summing to 44 min.", "VASP, optB88-vdW single point, 4 runs (24 atoms, 64 k-points, spin-polarised, light settings): 3.1 to 7.3 min each on 32 vCPUs, summing to 22 min.", "The learned potential PET-OMat, finite-difference Hessian to precondition DFT's relaxation, 7 runs: from 6 s (12 atoms) to 10 s (6 atoms) on 4 vCPUs, summing to 55 s.", "VASP, optB88-vdW relaxation, 7 runs: from 2.9 min (6 atoms, 6×6×6 k-mesh, 4 steps) to 24 min (12 atoms, 108 k-points, spin-polarised, 5 steps) on 16 vCPUs, summing to 98 min.", "VASP, optB88-vdW single point with band energies (12 atoms, 256 k-points, bands at 133 k-points, spin-polarised): 21 min on 16 vCPUs (AMD EPYC).", "Together these used 55 vCPU-hours."]}}